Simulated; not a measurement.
{"material": "amorphous Hf₅₉Zr₄₁ oxynitride with 27% N", "nominal_atomic_percent": {"Hf": 21.36, "N": 17.22, "O": 46.57, "Zr": 14.84}, "how_its_cells_were_made": "The learned potential PET-MAD-S 1.6 cooled 6 melts of about 102 atoms (starting temperature 4100 to 4500 K) at 90 to 300 K/ps, with its pressure corrected to DFT's, to 45% of their starting temperature, and then to 300 K in a few ps. VASP, in r²SCAN+rVV10 without spin, then relaxed each glass's atoms and volume at 0 K. Springs kept the hot anions from pairing. So fast a quench leaves more disorder than a real glass has, and the composition may really crystallise or unmix.", "cell": "Number 4 of 6. One cell's values scatter about the glass's.", "atoms_in_the_cell": {"Hf": 22, "N": 18, "O": 47, "Zr": 15}, "structure": {"method": "A learned potential's quench, last relaxed in r²SCAN+rVV10 by our DFT code.", "cubic_cell_side_angstrom": 10.955, "positions_angstrom": {"Hf": [[0.69, 9.79, 4.22], [2.72, 7.41, 5.24], [7.95, 2.44, 8.6], [9.6, 10.03, 9.31], [3.63, 1.01, 5.38], [8.87, 0.31, 6.42], [9.99, 7.74, 0.62], [0.12, 1.86, 9.68], [8.85, 7.24, 3.42], [8.86, 3.92, 5.85], [6.12, 10.15, 8.03], [0.35, 4.89, 1.04], [6.7, 7.15, 5.91], [6.92, 4.43, 3.53], [3.03, 4.3, 3.91], [7.33, 0.43, 0.19], [2.42, 10.67, 10.73], [5.11, 4.38, 6.65], [1.27, 4.86, 7.5], [8.8, 2.77, 1.85], [4.1, 10.0, 2.5], [4.22, 7.72, 8.43]], "N": [[6.27, 2.78, 2.23], [10.92, 6.43, 7.75], [2.66, 9.05, 3.7], [2.83, 8.34, 6.98], [9.19, 5.48, 4.48], [6.51, 0.99, 9.2], [0.08, 9.52, 10.78], [10.69, 2.93, 1.15], [0.46, 7.62, 4.92], [5.49, 9.0, 9.5], [0.11, 9.25, 7.89], [8.43, 0.67, 2.06], [7.21, 6.16, 10.14], [2.32, 5.3, 5.64], [10.66, 8.96, 2.49], [9.72, 1.13, 8.25], [8.23, 2.84, 4.0], [2.84, 6.26, 2.98]], "O": [[2.55, 2.28, 4.31], [7.87, 9.56, 10.64], [3.11, 0.67, 1.79], [1.58, 0.65, 8.99], [6.14, 3.43, 8.13], [4.98, 3.53, 10.6], [8.17, 9.86, 7.66], [4.95, 4.49, 4.38], [1.01, 4.1, 3.09], [7.34, 0.11, 5.17], [2.59, 9.11, 9.37], [8.19, 7.67, 1.53], [4.74, 7.28, 4.91], [5.16, 6.19, 7.44], [5.66, 5.46, 1.74], [1.03, 0.98, 0.53], [2.45, 6.25, 8.76], [1.92, 10.93, 5.68], [9.94, 5.64, 10.76], [6.94, 4.89, 5.82], [5.35, 8.45, 1.89], [7.92, 2.83, 10.8], [8.17, 4.72, 1.87], [8.23, 7.0, 7.28], [2.87, 9.14, 1.06], [4.86, 0.32, 3.99], [8.34, 8.22, 5.08], [2.06, 4.46, 0.2], [4.52, 6.71, 10.36], [4.27, 0.2, 7.47], [4.42, 2.48, 6.39], [6.88, 6.59, 3.78], [9.59, 7.88, 9.58], [0.46, 0.59, 3.13], [10.19, 10.11, 5.52], [8.01, 2.18, 6.59], [10.72, 6.39, 2.4], [5.71, 8.61, 6.86], [5.73, 0.21, 1.43], [8.8, 4.21, 8.0], [3.51, 3.89, 8.29], [0.65, 3.54, 8.86], [9.42, 0.67, 10.65], [10.88, 4.09, 6.03], [1.05, 7.05, 0.29], [3.3, 3.24, 2.09], [3.85, 1.13, 10.3]], "Zr": [[4.62, 2.11, 1.18], [1.71, 7.79, 2.14], [4.9, 6.81, 2.96], [0.26, 5.5, 4.46], [10.37, 10.81, 1.44], [6.76, 4.56, 0.32], [4.66, 2.02, 8.61], [1.5, 2.14, 2.31], [3.53, 4.99, 10.04], [6.37, 7.86, 0.01], [10.0, 8.0, 6.52], [1.97, 10.11, 7.54], [8.91, 5.99, 8.94], [0.93, 7.73, 9.17], [6.96, 1.06, 3.49]]}}, "density": {"method": "The volume that VASP's r²SCAN+rVV10 gave after the learned potential's quench.", "known_error": "It was 4% from the measured density (root mean square) in 45 oxide glasses and dense films.", "g_per_cm3": 7.95}, "thermal_conductivity": {"method": "Calculated by the harmonic theory of Allen and Feldman, in r²SCAN+rVV10 without spin, by our plane-wave PAW DFT code. That relaxed the cell's atoms again at its volume, to 0.003 eV/Å, and found its force constants by perturbation theory, at 500 eV and Γ. They were interpolated to 4×4×4 wavevectors, with the long-ranged forces of the Born charges. A mode's diffusivity sums its couplings to the others by the heat flux, and we gave that sum's delta function a Gaussian's standard deviation of 1.1 meV, which is four spacings of the lower half of the modes. The modes have Bose–Einstein statistics, and the structure is frozen at every temperature. Anharmonicity, the long free paths of sound waves, any electrons' heat and a film's interfaces are left out.", "known_error": "It usually reads low, and it failed its check on films. For about 55 bulk oxide glasses at room temperature, it gave a median 0.8 of the measured value, and 0.65 to 1.1 for eight in ten. About a quarter of those were measured as diffusivities, which we multiplied by our own heat capacities. For 19 oxide and nitride films the median was 0.8 too, but that range was 0.5 to 1.6, and it predicted the changes between one laboratory's films no better than assuming none. In–Zn and In–Ga–Zn oxides read 0.45 to 0.75, and no oxide of Hf or Zr could be checked. Other temperatures are nearly unchecked, and the cold values can be much lower still, as Si₃N₄'s was at 100 K.", "at_300_k_w_per_m_k": 0.835, "along_x_y_and_z_at_300_k_w_per_m_k": [0.807, 0.838, 0.861], "by_temperature_w_per_m_k": {"100 K": 0.416, "150 K": 0.573, "200 K": 0.69, "250 K": 0.775, "300 K": 0.835, "400 K": 0.911, "500 K": 0.953, "600 K": 0.978}}, "dielectric_response": {"method": "Perturbation theory in r²SCAN+rVV10 by our DFT code, on a shifted 2×2×2 mesh, with the ions' part from the harmonic modes at Γ. One soft mode can dominate that part in a cell.", "known_error": "These weren't themselves checked against measurements. In 356 oxide cells both constants were a median 2% above those of a method in VASP, whose static constant erred by about 25% against measured oxides. That one was 1.6 to 1.8 times too high for five of nine films with much La or Zr, and only 0.4 to 0.6 of the four highest measured constants, those of Nb₂O₅, SrTa₂O₆, LaLuO₃ and a bismuth borate.", "electronic_dielectric_constant": 5.45, "static_dielectric_constant": 23.9, "mean_born_charges_e": {"Hf": 4.99, "N": -3.28, "O": -2.67, "Zr": 4.99}}, "notes_on_the_results": {"remarks": ["3 of the 6 melts showed Bragg peaks at first, and ended amorphous only when cooled again, faster."]}, "run_times": ["r²SCAN+rVV10 relaxation, perturbation theory with a field and Allen–Feldman sums in our DFT code (102 atoms): 821 s on 16 vCPUs (AMD EPYC)."]}